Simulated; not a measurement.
{"material": "amorphous SiO₂/largely crystalline HfO₂ with an oxide layer of 75% Mo and 25% P", "family": "dipole layers between amorphous silica and largely crystalline hafnia", "design": {"dopant": "Mo", "codopant": "P", "share": 25}, "added_cations_1e14_per_cm2": {"Mo": 5.44, "P": 1.81}, "method": "Learned potentials made this structure. NEP89 quenched the two films, and PET-MAD relaxed them, and then, with every mass set to 25 u, melted the middle of the stack at 5000 K, held it at 3200 K for 4.5 ps, cooled it to 1400 K in 9 ps and then to 100 K, and relaxed it. r²SCAN at 500 eV (PAW, Γ point, dipole correction) then relaxed it for up to 12 steps, towards 0.12 eV/Å. Atoms tagged 0 stayed where the potentials put them, and those tagged 2 moved as one body. The undoped stacks' and crystalline oxides' values were calculated beforehand in the DFT code, with the same PAW files. A threshold shift is the vacuum step of a blank, which is the same stack with a layer of HfO₂, less this stack's. In trials with P alone, no chain of bonds joined the silica to the hafnia in 3 of 16 cells. The shift of such a cell is that of two separate faces with the oxide between them, and not of a bonded gate stack.", "check_against_measurements": "This method missed its check: for six elements, differences between mean shifts were 0.32 V off, where 0.25 was allowed and predicting no change gives 0.44. That supports a large change's direction, and not its size. The other quantities are unchecked. No measured shift was compared for Mo. No measured shift was compared for P.", "limits": "There is no silicon channel, gate metal or fixed charge, and the layer was put at the interface by hand. The potentials have no explicit long-range electrostatics. PET-MAD's energies favour large dipoles more than r²SCAN's do, so it probably exaggerates differences between layers. The slab's free faces can set its gap. The melt's height is fixed by an assumed volume for each oxide, which the added thickness mostly repeats.", "note": "This is one small glass. Its step scatters from glass to glass by 0.6 to 1.2 V, depending on the layer, so only the mean of many is a prediction. A state's shares are as the DFT code divides it among the atoms, and another division would give other shares.", "zero_of_the_shifts": "The blank only adds HfO₂ to HfO₂, which should shift nothing, yet its vacuum step lies 0.26 ± 0.05 V from that of the stack with no layer, for an unknown cause. So the zero of these shifts is unsure by about that much, and those from the blank were mostly more negative than the measured ones. This layer's mean shift is negative from the blank and positive from the stack with no layer, so the calculation doesn't show which way it moves a threshold.", "r2SCAN": {"vacuum_step_hafnia_less_silica_eV": -1.425, "slab_gap_eV": 1.435, "highest_filled_state_shares": {"Si": 0.0, "O": 0.95, "Hf": 0.05, "Mo": 0.0, "P": 0.0}, "lowest_empty_state_shares": {"Si": 0.0, "O": 0.37, "Hf": 0.01, "Mo": 0.61, "P": 0.01}, "threshold_shift_V": -0.103, "largest_force_left_eV_per_angstrom": 0.11, "dopants": {"Mo": {"effective_coordination_number": 4.16, "oxygen_bond_angstrom": 1.799, "share_of_its_oxygens_on_Si": 0.08, "share_of_its_oxygens_on_Hf": 0.42}, "P": {"effective_coordination_number": 3.75, "oxygen_bond_angstrom": 1.535, "share_of_its_oxygens_on_Si": 0.0, "share_of_its_oxygens_on_Hf": 0.62}}, "Si_O_Si_bridges": 47, "oxygens_on_one_Si": 2, "O_O_bonds": 0}, "structure_from_the_learned_potentials": {"cell_angstrom": [10.5, 10.5, 31.0], "elements": "Si O O O O O O O O O Si O Si O O Si Si Si O O O O Si O O O O O Si O O Si O O O Si Si O O O O O O O O Si O Si O O Si Si Si O Si Si Si Si O O Si O O Si O O O Si O O Si O O O Hf Hf Hf O O Hf Hf O O O O Hf O O O Hf O O Hf O O O Hf O O Hf Hf Hf O Hf O O O O Hf O Hf O O O Hf Hf O O O O Hf O Hf O Hf O O O O Hf O O O O O O O Hf O O O O Hf Hf O O O O O O O O Mo Mo O O O Mo O O O O O O O Mo Mo O Mo P O O O O P", "tags": "1011111110001011000010010010010011111100010010001011111110001100110001112112111111112222111212121212212112212222211121222121221212221121112112221111111111111111111111111111111", "positions_angstrom": [[6.764, 4.317, 11.763], [1.604, 3.578, 8.794], [8.998, 1.725, 9.642], [10.272, 3.62, 10.804], [7.663, 5.586, 12.141], [8.106, 9.858, 10.179], [6.542, 0.15, 12.4], [5.902, 4.622, 10.4], [5.548, 9.266, 10.559], [5.848, 6.997, 9.157], [1.526, 3.075, 7.261], [8.261, 9.441, 5.53], [9.186, 2.449, 11.061], [1.726, 1.472, 7.196], [9.828, 6.933, 12.143], [0.564, 7.905, 11.846], [8.939, 3.014, 6.176], [4.393, 4.19, 7.203], [9.164, 0.213, 7.653], [5.529, 4.785, 6.144], [4.061, 0.935, 10.815], [5.599, 0.946, 6.358], [9.341, 0.075, 6.035], [0.246, 9.358, 12.495], [7.541, 5.536, 7.714], [2.897, 3.779, 6.597], [7.247, 1.991, 14.298], [0.413, 10.182, 5.773], [8.28, 0.438, 8.973], [1.958, 7.283, 12.404], [4.138, 5.215, 8.436], [7.196, 8.347, 6.162], [1.664, 5.335, 10.763], [7.48, 8.18, 12.008], [0.825, 0.198, 10.284], [0.561, 0.327, 11.908], [1.457, 9.35, 9.617], [5.763, 4.162, 13.006], [1.435, 9.415, 8.013], [3.192, 10.084, 6.125], [8.231, 4.339, 5.473], [9.841, 1.38, 12.115], [5.116, 2.912, 7.899], [6.744, 0.899, 8.688], [8.381, 6.8, 9.912], [7.1, 5.345, 6.154], [7.702, 2.66, 7.2], [7.386, 6.855, 8.658], [2.963, 9.17, 10.17], [7.171, 6.848, 5.474], [1.306, 3.83, 10.349], [4.95, 5.775, 9.73], [3.116, 1.721, 11.899], [7.764, 3.054, 11.553], [4.293, 10.052, 9.964], [8.344, 6.89, 11.54], [6.948, 9.518, 11.295], [1.708, 10.411, 6.757], [7.702, 8.119, 7.691], [9.097, 1.572, 5.384], [4.278, 3.953, 13.591], [3.223, 4.996, 12.934], [4.488, 10.1, 8.354], [6.295, 1.896, 7.497], [0.645, 8.096, 10.218], [1.976, 0.783, 12.561], [5.653, 8.899, 6.18], [4.717, 10.113, 6.745], [10.487, 3.394, 6.687], [2.35, 2.887, 11.116], [2.729, 6.004, 11.777], [4.009, 6.404, 10.871], [4.718, 5.931, 25.616], [7.648, 2.306, 18.544], [5.198, 6.161, 20.258], [6.157, 9.434, 24.089], [1.798, 2.068, 18.448], [1.038, 4.28, 19.822], [8.874, 5.865, 21.607], [7.677, 0.912, 21.56], [2.446, 7.411, 21.544], [7.654, 8.912, 17.61], [0.02, 5.917, 17.872], [6.286, 4.365, 19.909], [2.276, 5.933, 25.564], [0.906, 2.433, 24.084], [9.969, 9.432, 25.616], [5.042, 0.684, 23.798], [9.431, 0.133, 18.177], [2.341, 0.79, 21.377], [4.312, 7.888, 21.178], [10.291, 7.683, 23.801], [5.031, 9.51, 20.209], [5.043, 7.682, 23.802], [1.062, 5.894, 21.918], [10.292, 4.184, 23.8], [2.567, 8.12, 18.069], [2.276, 2.433, 25.557], [6.781, 0.276, 19.74], [8.823, 4.181, 25.193], [6.16, 2.432, 24.094], [7.72, 4.123, 21.453], [9.969, 5.932, 25.615], [7.88, 7.809, 21.44], [3.543, 5.574, 21.263], [5.042, 4.181, 23.801], [2.318, 0.68, 23.602], [5.679, 3.838, 17.317], [0.908, 5.933, 24.089], [2.276, 9.436, 25.562], [3.57, 4.18, 25.19], [7.527, 2.435, 25.571], [7.57, 4.178, 23.609], [6.567, 7.817, 19.919], [2.209, 4.02, 21.323], [10.248, 5.836, 20.05], [7.57, 0.688, 23.609], [1.342, 9.32, 21.756], [7.569, 7.682, 23.608], [4.717, 9.432, 25.613], [3.57, 0.681, 25.187], [9.367, 7.714, 19.953], [6.157, 5.931, 24.091], [4.574, 7.58, 18.537], [3.571, 7.681, 25.191], [7.527, 9.436, 25.562], [6.364, 6.007, 21.927], [2.32, 4.184, 23.603], [7.525, 9.795, 14.739], [8.822, 7.682, 25.192], [9.971, 2.431, 25.613], [10.291, 0.682, 23.797], [0.048, 2.957, 17.767], [1.445, 7.392, 19.762], [4.718, 2.43, 25.616], [1.278, 2.385, 22.08], [4.227, 0.346, 21.338], [0.096, 9.334, 20.064], [7.527, 5.934, 25.564], [4.129, 5.106, 18.695], [8.844, 2.472, 21.316], [2.32, 7.682, 23.607], [0.907, 9.433, 24.088], [8.823, 0.682, 25.192], [8.674, 4.634, 19.382], [5.38, 9.989, 17.82], [3.074, 9.456, 19.421], [3.259, 9.395, 16.64], [9.956, 9.746, 15.77], [3.934, 2.405, 13.135], [6.805, 6.128, 17.853], [2.927, 2.449, 20.16], [3.764, 4.775, 16.984], [6.204, 7.733, 17.562], [1.095, 0.755, 17.027], [0.649, 8.993, 17.934], [2.448, 3.668, 17.218], [7.523, 0.249, 18.003], [5.688, 7.731, 15.961], [0.348, 4.556, 15.406], [3.616, 1.261, 17.538], [7.072, 1.015, 16.582], [4.231, 4.235, 15.19], [6.494, 9.437, 21.959], [9.04, 9.782, 21.268], [7.197, 3.962, 18.241], [10.115, 4.46, 16.92], [2.998, 6.36, 16.741], [6.473, 0.498, 14.259], [4.235, 0.066, 16.842], [0.986, 0.702, 19.8], [6.404, 2.463, 22.01], [8.289, 4.329, 16.695], [4.85, 0.391, 15.452], [0.045, 10.162, 17.03]]}, "structure_after_r2SCAN": {"cell_angstrom": [10.5, 10.5, 31.0], "elements": "Si O O O O O O O O O Si O Si O O Si Si Si O O O O Si O O O O O Si O O Si O O O Si Si O O O O O O O O Si O Si O O Si Si Si O Si Si Si Si O O Si O O Si O O O Si O O Si O O O Hf Hf Hf O O Hf Hf O O O O Hf O O O Hf O O Hf O O O Hf O O Hf Hf Hf O Hf O O O O Hf O Hf O O O Hf Hf O O O O Hf O Hf O Hf O O O O Hf O O O O O O O Hf O O O O Hf Hf O O O O O O O O Mo Mo O O O Mo O O O O O O O Mo Mo O Mo P O O O O P", "tags": "1011111110001011000010010010010011111100010010001011111110001100110001112112111111112222111212121212212112212222211121222121221212221121112112221111111111111111111111111111111", "positions_angstrom": [[6.863, 4.231, 11.623], [1.604, 3.578, 8.794], [9.072, 1.685, 9.618], [10.366, 3.536, 10.85], [7.715, 5.5, 12.092], [8.144, 9.819, 10.143], [6.728, 0.063, 12.423], [6.039, 4.579, 10.252], [5.604, 9.224, 10.567], [5.848, 6.997, 9.157], [1.526, 3.075, 7.261], [8.261, 9.441, 5.53], [9.281, 2.363, 11.049], [1.726, 1.472, 7.196], [9.899, 6.813, 12.111], [0.653, 7.774, 11.832], [8.939, 3.014, 6.176], [4.393, 4.19, 7.203], [9.164, 0.213, 7.653], [5.529, 4.785, 6.144], [4.096, 0.829, 10.834], [5.599, 0.946, 6.358], [9.341, 0.075, 6.035], [0.32, 9.227, 12.466], [7.541, 5.536, 7.714], [2.897, 3.779, 6.597], [7.888, 1.808, 14.27], [0.413, 10.182, 5.773], [8.28, 0.438, 8.973], [2.039, 7.171, 12.44], [4.138, 5.215, 8.436], [7.196, 8.347, 6.162], [1.781, 5.224, 10.848], [7.543, 8.093, 11.967], [0.886, 0.09, 10.287], [0.612, 0.204, 11.901], [1.514, 9.251, 9.603], [5.826, 3.961, 12.795], [1.435, 9.415, 8.013], [3.192, 10.084, 6.125], [8.231, 4.339, 5.473], [9.886, 1.254, 12.092], [5.116, 2.912, 7.899], [6.744, 0.899, 8.688], [8.419, 6.759, 9.881], [7.1, 5.345, 6.154], [7.702, 2.66, 7.2], [7.386, 6.855, 8.658], [3.026, 9.051, 10.137], [7.171, 6.848, 5.474], [1.386, 3.752, 10.368], [5.003, 5.729, 9.713], [3.146, 1.606, 11.903], [7.855, 2.969, 11.49], [4.333, 9.974, 9.96], [8.412, 6.807, 11.508], [7.022, 9.442, 11.268], [1.708, 10.411, 6.757], [7.702, 8.119, 7.691], [9.097, 1.572, 5.384], [4.426, 3.779, 13.522], [3.353, 4.91, 13.06], [4.488, 10.1, 8.354], [6.295, 1.896, 7.497], [0.738, 7.97, 10.203], [2.002, 0.685, 12.574], [5.653, 8.899, 6.18], [4.717, 10.113, 6.745], [10.487, 3.394, 6.687], [2.426, 2.767, 11.074], [2.843, 5.886, 11.864], [4.127, 6.262, 10.952], [5.752, 5.076, 25.506], [8.334, 1.523, 18.324], [6.165, 5.4, 20.198], [7.191, 8.579, 23.98], [2.607, 1.408, 18.459], [1.97, 3.351, 19.704], [9.861, 4.983, 21.452], [8.702, 0.076, 21.454], [3.42, 6.563, 21.441], [8.573, 8.186, 17.52], [0.913, 5.132, 17.761], [7.179, 3.567, 19.777], [3.31, 5.078, 25.455], [1.941, 1.578, 23.974], [11.003, 8.577, 25.506], [6.076, -0.172, 23.688], [10.299, -0.578, 18.048], [3.389, -0.068, 21.236], [5.275, 7.098, 21.073], [11.325, 6.828, 23.692], [6.045, 8.743, 20.158], [6.077, 6.826, 23.693], [2.042, 5.035, 21.772], [11.326, 3.328, 23.69], [3.518, 7.496, 18.018], [3.31, 1.578, 25.448], [7.824, -0.543, 19.655], [9.857, 3.326, 25.083], [7.194, 1.577, 23.984], [8.672, 3.268, 21.296], [11.003, 5.077, 25.506], [8.88, 6.964, 21.338], [4.535, 4.756, 21.229], [6.076, 3.326, 23.692], [3.352, -0.175, 23.492], [6.441, 3.218, 17.154], [1.942, 5.078, 23.98], [3.311, 8.581, 25.453], [4.604, 3.325, 25.08], [8.562, 1.58, 25.462], [8.604, 3.323, 23.499], [7.564, 6.993, 19.827], [3.188, 3.184, 21.243], [11.204, 4.989, 19.894], [8.604, -0.167, 23.499], [2.328, 8.484, 21.693], [8.603, 6.827, 23.498], [5.752, 8.576, 25.504], [4.604, -0.174, 25.078], [10.372, 6.886, 19.882], [7.191, 5.076, 23.982], [5.553, 7.004, 18.444], [4.606, 6.826, 25.082], [8.561, 8.581, 25.453], [7.367, 5.17, 21.817], [3.354, 3.329, 23.494], [8.562, 9.648, 14.149], [9.856, 6.827, 25.082], [11.005, 1.576, 25.503], [11.325, -0.173, 23.688], [0.846, 2.202, 17.627], [2.432, 6.614, 19.653], [5.752, 1.575, 25.506], [2.302, 1.529, 21.972], [5.303, -0.379, 21.259], [1.085, 8.532, 20.029], [8.562, 5.078, 25.455], [5.005, 4.497, 18.67], [9.815, 1.645, 21.076], [3.354, 6.827, 23.498], [1.941, 8.578, 23.978], [9.857, -0.173, 25.083], [9.55, 3.814, 19.182], [6.336, 9.46, 17.75], [4.0, 8.792, 19.476], [4.218, 8.793, 16.626], [10.894, 8.975, 15.708], [3.942, 2.279, 13.143], [7.68, 5.368, 17.758], [3.905, 1.648, 20.068], [4.538, 4.17, 16.97], [7.152, 7.0, 17.459], [1.985, 0.071, 16.972], [1.579, 8.3, 17.882], [3.267, 3.03, 17.225], [8.446, -0.456, 17.858], [6.645, 7.027, 15.859], [1.168, 3.798, 15.286], [4.475, 0.651, 17.541], [8.146, 0.162, 16.31], [4.734, 3.904, 15.116], [7.481, 8.593, 21.85], [10.03, 8.935, 21.228], [7.987, 3.236, 18.071], [10.928, 3.707, 16.795], [3.751, 5.772, 16.812], [7.286, 0.237, 14.209], [5.141, -0.493, 16.819], [1.882, -0.072, 19.739], [7.424, 1.631, 21.894], [9.091, 3.585, 16.553], [5.73, -0.109, 15.446], [0.982, 9.448, 16.946]]}, "run_times": ["melt and quench of 2 cells with the learned potential PET-MAD, 64 runs (175 atoms): 2,249 to 5,786 s each on 4 vCPUs (AMD EPYC, Intel Xeon).", "r²SCAN relaxation, 127 runs (175 atoms): 171 to 1,363 s each on 16 vCPUs (AMD EPYC, Intel Xeon).", "HSE06 single point, 3 runs (175 atoms): 626 to 751 s each on 16 vCPUs (AMD EPYC).", "r²SCAN relaxation (175 atoms): 1,046 s on 16 vCPUs (Intel Xeon)."]}